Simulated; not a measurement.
{"formula": "K2Ag2HgCl6", "space_group": "C2/m", "property": "refractive index and optical absorption", "method": {"name": "r²SCAN+rVV10 by independent particles, moved to HSE06's gap, without excitons, local fields, phonons or spin–orbit coupling", "program": "dft", "known_error": "In our tests on 54 crystals with direct gaps over 1.2 eV, it missed the refractive index measured below the gap by 3% on average, while Abbe numbers were about a quarter too high, and absorption near the edge was often only half the measured."}, "notes": ["If p, d or f levels of Hg form a band edge, spin–orbit coupling mixes them, which can brighten a weak or forbidden transition, though not one that parity forbids, and can shrink the spread between polarisations.", "The onsets share the error of HSE06's gap. In our tests on 80 compounds of Cu or Ag, HSE06 missed the measured gap by 0.35 eV on average, and was usually too narrow.", "The remaining notes are on the crystal's structure and ground state.", "r²SCAN+rVV10 puts Cu's and Ag's filled d levels too high, so such a compound's gap is typically 1 to 2 eV too narrow, and can close."], "values": {"refractive_index_at_long_wavelengths": 1.83, "electronic_permittivity": 3.35, "refractive_index_at_589_nm": 1.88, "refractive_index_at_589_nm_by_polarisation": {"at 48° from c": 1.86, "along b": 1.88, "at 29° from a": 1.9}, "birefringence_at_long_wavelengths": 0.047, "birefringence_at_589_nm": 0.035, "abbe_number": 23, "onset_of_direct_absorption_at_1_per_μm_eV": 3.63, "onset_above_band_gap_eV": 0.38, "onset_of_direct_absorption_at_10_per_μm_eV": 3.88, "direct_absorption_at_589_nm_per_μm": 0, "efficiency_of_an_ideal_solar_cell_0.5_μm_thick_by_direct_absorption_percent": 0.8}, "structure": {"cell": {"a": 7.336, "b": 12.867, "c": 6.475, "beta": 109.03}, "sites": [["K", "4g", 0, 0.3385, 0], ["Ag", "4h", 0, 0.1862, 0.5], ["Hg", "2a", 0, 0, 0], ["Cl", "4i", 0.196, 0, 0.7593], ["Cl", "8j", 0.2321, 0.1618, 0.2765]], "relaxed_in": "r²SCAN+rVV10", "starting_structure": "a calculated one from the Alexandria database"}, "ground_state": {"method": "r²SCAN+rVV10", "program": "dft", "energy_above_hull_meV_per_atom": 45, "magnetic_order": "none"}, "notes_on_the_results": {"notes": ["Every transition is moved up by 1.05 eV, which makes the least direct gap 3.47 eV, as in HSE06. The band gap in HSE06 is 3.24 eV, and without phonons nothing is absorbed between the two.", "The transition across r²SCAN+rVV10's least direct gap, at Γ, is forbidden or nearly so: its Kane energy 2|p|²/m is under 0.01 eV. The first transition at that point whose mean Kane energy is 1 eV or more lies 1.91 eV higher.", "Some polarisation reaches 1 per μm at 3.60 eV, and at 4.38 eV all of them do, a spread of 0.78 eV. The first polarisation lies along b and the last at 33° from c, 90° apart.", "Up to 10 eV, the mean ε₂, smoothed by 0.1 eV, has peaks of 1.8 at 4.4 eV, 1.6 at 6.2 eV and 5.4 at 7.5 eV."]}, "run_times": {"this_property": ["HSE06 single point with band energies (11 atoms, 36 k-points, bands at 5 k-points): 26 s on 16 vCPUs (Intel Xeon).", "r²SCAN+rVV10 single point with independent-particle optics (11 atoms, 80 k-points, 112 bands, k·p interpolation between the k-points): 72 s on 4 vCPUs (Intel Xeon).", "r²SCAN+rVV10 single point with independent-particle optics (11 atoms, 80 k-points, 1 k-point for the optics, 20 empty bands): 41 s on 4 vCPUs (Intel Xeon).", "Together these used 14 vCPU-minutes."]}}